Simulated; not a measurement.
{"material": "amorphous SiO₂/largely crystalline HfO₂ with an oxide layer of 75% La and 25% P", "family": "dipole layers between amorphous silica and largely crystalline hafnia", "design": {"dopant": "La", "codopant": "P", "share": 25}, "added_cations_1e14_per_cm2": {"La": 5.44, "P": 1.81}, "method": "Learned potentials made this structure. NEP89 quenched the two films, and PET-MAD relaxed them, and then, with every mass set to 25 u, melted the middle of the stack at 5000 K, held it at 3200 K for 4.5 ps, cooled it to 1400 K in 9 ps and then to 100 K, and relaxed it. r²SCAN at 500 eV (PAW, Γ point, dipole correction) then relaxed it for up to 12 steps, towards 0.12 eV/Å. Atoms tagged 0 stayed where the potentials put them, and those tagged 2 moved as one body. The undoped stacks' and crystalline oxides' values were calculated beforehand in the DFT code, with the same PAW files. A threshold shift is the vacuum step of a blank, which is the same stack with a layer of HfO₂, less this stack's. In trials with P alone, no chain of bonds joined the silica to the hafnia in 3 of 16 cells. The shift of such a cell is that of two separate faces with the oxide between them, and not of a bonded gate stack.", "check_against_measurements": "This method missed its check: for six elements, differences between mean shifts were 0.32 V off, where 0.25 was allowed and predicting no change gives 0.44. That supports a large change's direction, and not its size. The other quantities are unchecked. No measured shift was compared for P.", "limits": "There is no silicon channel, gate metal or fixed charge, and the layer was put at the interface by hand. The potentials have no explicit long-range electrostatics. PET-MAD's energies favour large dipoles more than r²SCAN's do, so it probably exaggerates differences between layers. The slab's free faces can set its gap. The melt's height is fixed by an assumed volume for each oxide, which the added thickness mostly repeats.", "note": "This is one small glass. Its step scatters from glass to glass by 0.6 to 1.2 V, depending on the layer, so only the mean of many is a prediction. A state's shares are as the DFT code divides it among the atoms, and another division would give other shares.", "zero_of_the_shifts": "The blank only adds HfO₂ to HfO₂, which should shift nothing, yet its vacuum step lies 0.26 ± 0.05 V from that of the stack with no layer, for an unknown cause. So the zero of these shifts is unsure by about that much, and those from the blank were mostly more negative than the measured ones.", "threshold_shift_of_all_cells_V": {"mean": -0.515, "standard_error": 0.074, "cells": 128, "mean_from_the_stack_with_no_layer": -0.25}, "r2SCAN": {"vacuum_step_hafnia_less_silica_eV": -1.344, "slab_gap_eV": 4.098, "highest_filled_state_shares": {"O": 0.92, "Si": 0.0, "Hf": 0.04, "La": 0.04, "P": 0.0}, "lowest_empty_state_shares": {"O": 0.41, "Si": 0.0, "Hf": 0.49, "La": 0.1, "P": 0.0}, "threshold_shift_V": 0.369, "largest_force_left_eV_per_angstrom": 0.055, "dopants": {"La": {"effective_coordination_number": 5.47, "oxygen_bond_angstrom": 2.443, "share_of_its_oxygens_on_Si": 0.38, "share_of_its_oxygens_on_Hf": 0.59}, "P": {"effective_coordination_number": 3.96, "oxygen_bond_angstrom": 1.543, "share_of_its_oxygens_on_Si": 0.0, "share_of_its_oxygens_on_Hf": 0.62}}, "Si_O_Si_bridges": 42, "oxygens_on_one_Si": 12, "O_O_bonds": 0}, "structure_from_the_learned_potentials": {"cell_angstrom": [10.5, 10.5, 30.0], "elements": "O O O O O O Si O Si Si Si O O O O O Si Si Si O O O O O O Si Si Si O O O Si O O O O Si O O O O Si O O O O Si Si O O Si Si O O Si O O O O O Si Si Si Si O O O Si O O O Si O O Hf O O Hf O Hf O O O Hf O Hf O O O O Hf O Hf Hf Hf Hf O O O O O O Hf O O O Hf O Hf O O O O Hf O O Hf Hf O O O Hf O O Hf O Hf O O O Hf Hf O O O Hf Hf O O O O Hf O O O O O O La P O O O La P La La O O O O La La O O O", "tags": "1011100110110100010100100110001000010111100100001000111100111110010101012111221222212211122121112112112221111211222212122112211221112212211122211111111111111111111111", "positions_angstrom": [[7.881, 2.666, 9.81], [5.072, 6.774, 6.548], [4.377, 7.076, 9.934], [7.712, 4.166, 11.844], [0.764, 7.9, 12.11], [7.881, 7.636, 6.211], [1.552, 8.604, 6.554], [6.005, 8.806, 10.592], [3.213, 5.875, 9.764], [4.148, 9.952, 6.386], [8.283, 0.064, 11.71], [3.489, 4.912, 11.005], [2.979, 3.093, 6.456], [2.022, 5.94, 13.501], [3.766, 5.393, 8.278], [9.77, 1.144, 8.643], [4.413, 2.364, 6.687], [5.76, 9.022, 12.16], [8.202, 1.289, 9.047], [0.198, 3.063, 15.834], [1.189, 4.68, 8.037], [5.832, 3.13, 6.379], [0.521, 0.103, 14.893], [2.469, 7.542, 7.418], [9.342, 5.638, 5.49], [1.058, 7.213, 13.58], [1.84, 10.039, 14.194], [9.357, 4.074, 5.937], [6.7, 7.83, 8.403], [0.802, 9.751, 7.417], [1.591, 6.315, 9.73], [0.252, 5.694, 8.898], [4.373, 0.968, 5.839], [9.897, 6.681, 7.898], [2.63, 5.498, 5.955], [6.961, 6.234, 10.391], [3.447, 0.871, 8.84], [8.28, 1.622, 12.179], [0.754, 9.832, 10.039], [5.825, 2.141, 11.336], [8.643, 6.361, 12.483], [7.42, 2.819, 6.659], [1.883, 1.278, 8.657], [1.722, 4.79, 17.153], [0.444, 3.66, 5.849], [4.423, 2.023, 8.275], [1.805, 4.212, 6.581], [0.62, 0.262, 8.656], [7.269, 9.629, 12.578], [3.784, 10.035, 7.979], [9.432, 7.019, 6.358], [6.34, 7.835, 6.825], [4.043, 8.474, 17.237], [9.586, 5.343, 10.074], [5.974, 7.408, 9.8], [10.278, 6.842, 14.538], [8.34, 2.939, 5.251], [7.462, 1.465, 7.592], [3.183, 0.136, 14.812], [3.72, 0.804, 10.413], [4.497, 1.249, 11.751], [8.293, 5.599, 11.108], [0.266, 3.994, 17.148], [3.541, 6.37, 7.003], [8.438, 3.956, 7.335], [7.919, 0.087, 10.109], [2.795, 9.296, 5.681], [7.341, 2.67, 11.33], [5.598, 9.187, 6.261], [9.673, 9.887, 12.075], [0.24, 7.899, 5.814], [0.671, 9.457, 11.617], [7.782, 3.15, 22.731], [4.197, 3.855, 14.823], [4.657, 8.366, 19.348], [4.092, 6.374, 15.947], [7.781, 10.151, 22.732], [3.943, 1.396, 23.228], [3.825, 1.412, 21.094], [1.278, 6.645, 24.323], [7.825, 1.398, 24.688], [10.31, 6.647, 22.929], [10.309, 3.147, 22.931], [10.161, 3.166, 20.462], [2.572, 4.896, 24.699], [1.278, 3.145, 24.324], [3.56, 2.224, 16.67], [9.517, 5.048, 16.939], [9.196, 1.522, 21.103], [7.825, 4.898, 24.686], [6.532, 3.145, 24.318], [7.157, 4.894, 19.338], [9.195, 4.896, 23.216], [2.845, 3.136, 20.658], [4.313, 1.753, 14.8], [7.729, 0.177, 20.389], [0.132, 1.396, 24.744], [3.39, 8.302, 20.997], [0.168, 8.899, 17.276], [5.386, 1.395, 24.749], [9.153, 4.889, 21.077], [8.48, 7.009, 18.647], [1.278, 10.145, 24.324], [0.131, 4.897, 24.745], [2.532, 6.649, 22.742], [5.886, 7.009, 17.729], [7.867, 6.472, 20.584], [3.544, 6.438, 18.98], [5.152, 5.161, 19.38], [10.308, 10.145, 22.933], [8.773, 8.297, 20.955], [0.66, 9.515, 20.293], [5.056, 10.146, 22.936], [6.532, 6.645, 24.317], [2.573, 1.399, 24.7], [5.385, 8.395, 24.749], [2.291, 10.398, 20.668], [9.195, 1.396, 23.216], [5.603, 4.527, 17.412], [2.53, 3.15, 22.741], [7.783, 6.65, 22.731], [7.587, 5.623, 17.441], [3.415, 10.052, 19.089], [2.573, 8.398, 24.698], [3.944, 8.395, 23.226], [0.927, 7.061, 19.251], [2.238, 6.415, 20.569], [5.385, 4.896, 24.749], [7.824, 8.397, 24.686], [1.316, 4.532, 20.597], [9.909, 8.557, 19.124], [3.728, 4.171, 16.725], [0.131, 8.394, 24.746], [5.056, 3.146, 22.936], [10.337, 3.117, 18.467], [6.532, 10.144, 24.318], [9.196, 8.396, 23.216], [5.882, 6.88, 20.355], [3.882, 3.505, 18.971], [6.09, 9.641, 19.648], [5.057, 6.645, 22.934], [3.943, 4.895, 23.228], [2.53, 10.152, 22.742], [3.883, 4.95, 21.104], [5.926, 8.18, 15.538], [8.066, 2.391, 15.684], [6.286, 1.599, 14.056], [1.736, 10.236, 12.556], [1.721, 7.352, 16.913], [5.01, 7.503, 16.5], [7.566, 5.834, 15.406], [5.928, 1.093, 16.32], [3.747, 2.112, 12.865], [4.162, 5.469, 13.05], [7.109, 1.242, 15.311], [9.185, 4.526, 14.469], [9.92, 0.764, 16.638], [8.828, 10.27, 18.79], [7.96, 10.461, 15.279], [6.791, 1.71, 19.752], [1.881, 8.382, 14.462], [5.018, 1.251, 18.528], [7.932, 7.9, 14.227], [5.586, 7.64, 12.939], [4.815, 10.288, 12.432], [1.33, 1.822, 20.42]]}, "structure_after_r2SCAN": {"cell_angstrom": [10.5, 10.5, 30.0], "elements": "O O O O O O Si O Si Si Si O O O O O Si Si Si O O O O O O Si Si Si O O O Si O O O O Si O O O O Si O O O O Si Si O O Si Si O O Si O O O O O Si Si Si Si O O O Si O O O Si O O Hf O O Hf O Hf O O O Hf O Hf O O O O Hf O Hf Hf Hf Hf O O O O O O Hf O O O Hf O Hf O O O O Hf O O Hf Hf O O O Hf O O Hf O Hf O O O Hf Hf O O O Hf Hf O O O O Hf O O O O O O La P O O O La P La La O O O O La La O O O", "tags": "1011100110110100010100100110001000010111100100001000111100111110010101012111221222212211122121112112112221111211222212122112211221112212211122211111111111111111111111", "positions_angstrom": [[7.935, 2.693, 9.777], [5.072, 6.774, 6.548], [4.395, 7.064, 9.963], [7.707, 4.24, 11.793], [0.986, 8.082, 12.114], [7.881, 7.636, 6.211], [1.552, 8.604, 6.554], [5.929, 8.915, 10.56], [3.201, 5.885, 9.753], [4.148, 9.952, 6.386], [8.339, 0.139, 11.687], [3.44, 4.912, 10.981], [2.979, 3.093, 6.456], [2.252, 6.277, 13.654], [3.766, 5.393, 8.278], [9.77, 1.144, 8.643], [4.413, 2.364, 6.687], [5.755, 9.156, 12.143], [8.202, 1.289, 9.047], [0.408, 3.519, 15.835], [1.189, 4.68, 8.037], [5.832, 3.13, 6.379], [0.549, 0.504, 14.75], [2.469, 7.542, 7.418], [9.342, 5.638, 5.49], [1.26, 7.52, 13.631], [1.899, 10.425, 14.139], [9.357, 4.074, 5.937], [6.7, 7.83, 8.403], [0.802, 9.751, 7.417], [1.586, 6.341, 9.704], [0.252, 5.694, 8.898], [4.373, 0.968, 5.839], [9.897, 6.681, 7.898], [2.63, 5.498, 5.955], [7.003, 6.377, 10.467], [3.447, 0.871, 8.84], [8.369, 1.698, 12.118], [0.757, 9.872, 10.036], [5.892, 2.157, 11.24], [8.756, 6.406, 12.489], [7.42, 2.819, 6.659], [1.883, 1.278, 8.657], [1.975, 5.29, 17.075], [0.444, 3.66, 5.849], [4.423, 2.023, 8.275], [1.805, 4.212, 6.581], [0.62, 0.262, 8.656], [7.271, 9.756, 12.53], [3.784, 10.035, 7.979], [9.432, 7.019, 6.358], [6.34, 7.835, 6.825], [4.34, 9.033, 17.175], [9.59, 5.366, 10.07], [5.973, 7.484, 9.825], [10.417, 7.19, 14.496], [8.34, 2.939, 5.251], [7.462, 1.465, 7.592], [3.206, 0.575, 14.79], [3.726, 0.859, 10.418], [4.528, 1.369, 11.73], [8.33, 5.667, 11.125], [0.527, 4.495, 17.117], [3.541, 6.37, 7.003], [8.438, 3.956, 7.335], [7.947, 0.083, 10.1], [2.795, 9.296, 5.681], [7.389, 2.731, 11.296], [5.598, 9.187, 6.261], [9.7, 9.907, 12.104], [0.24, 7.899, 5.814], [0.742, 9.61, 11.626], [8.035, 3.798, 22.678], [4.455, 4.223, 14.75], [4.922, 9.0, 19.304], [4.31, 6.866, 15.986], [8.034, 10.799, 22.679], [4.196, 2.045, 23.176], [4.104, 2.057, 21.028], [1.531, 7.294, 24.271], [8.079, 2.047, 24.636], [10.563, 7.296, 22.877], [10.562, 3.795, 22.879], [10.422, 3.803, 20.447], [2.826, 5.544, 24.647], [1.531, 3.794, 24.271], [3.775, 2.709, 16.646], [9.761, 5.523, 16.924], [9.46, 2.148, 21.062], [8.078, 5.546, 24.634], [6.786, 3.793, 24.266], [7.384, 5.496, 19.332], [9.448, 5.545, 23.163], [3.098, 3.766, 20.605], [4.454, 2.121, 14.778], [8.025, 0.791, 20.324], [0.385, 2.044, 24.692], [3.674, 8.941, 20.96], [0.462, 9.453, 17.252], [5.639, 2.043, 24.697], [9.404, 5.532, 21.028], [8.755, 7.588, 18.596], [1.532, 10.793, 24.272], [0.384, 5.545, 24.693], [2.785, 7.298, 22.69], [6.149, 7.521, 17.68], [8.101, 7.106, 20.537], [3.772, 7.087, 18.942], [5.381, 5.793, 19.288], [10.561, 10.794, 22.88], [9.024, 8.929, 20.902], [0.956, 10.067, 20.269], [5.309, 10.794, 22.884], [6.785, 7.293, 24.265], [2.826, 2.047, 24.648], [5.638, 9.043, 24.696], [2.547, 11.028, 20.615], [9.449, 2.045, 23.164], [5.857, 5.028, 17.367], [2.784, 3.799, 22.688], [8.036, 7.298, 22.678], [7.867, 6.143, 17.438], [3.668, 10.666, 19.03], [2.826, 9.046, 24.645], [4.198, 9.044, 23.174], [1.167, 7.621, 19.22], [2.5, 7.045, 20.541], [5.638, 5.544, 24.696], [8.078, 9.046, 24.633], [1.579, 5.166, 20.58], [10.188, 9.129, 19.082], [3.99, 4.66, 16.64], [0.384, 9.043, 24.693], [5.31, 3.794, 22.884], [10.637, 3.674, 18.472], [6.786, 10.793, 24.266], [9.449, 9.044, 23.163], [6.127, 7.506, 20.289], [4.093, 4.126, 18.892], [6.368, 10.259, 19.607], [5.31, 7.293, 22.882], [4.196, 5.544, 23.175], [2.784, 10.8, 22.689], [4.154, 5.574, 21.043], [6.154, 8.623, 15.441], [8.221, 2.767, 15.513], [6.405, 1.887, 13.96], [1.766, 10.52, 12.49], [2.025, 7.862, 16.93], [5.259, 8.004, 16.456], [7.79, 6.266, 15.41], [6.106, 1.506, 16.257], [3.873, 2.34, 12.819], [4.301, 5.686, 12.9], [7.26, 1.594, 15.209], [9.355, 4.857, 14.469], [10.091, 1.23, 16.565], [9.127, 10.852, 18.734], [8.115, 10.822, 15.216], [7.12, 2.316, 19.636], [1.985, 8.779, 14.469], [5.278, 1.864, 18.509], [8.171, 8.226, 14.19], [5.602, 7.773, 12.91], [4.826, 10.423, 12.459], [1.595, 2.434, 20.413]]}, "run_times": ["melt and quench of 2 cells with the learned potential PET-MAD, 64 runs (166 atoms): 2,518 to 6,995 s each on 4 vCPUs (AMD EPYC, Intel Xeon).", "r²SCAN relaxation, 128 runs (166 atoms): 120 to 967 s each on 16 vCPUs (AMD EPYC, Intel Xeon).", "HSE06 single point, 4 runs (166 atoms): 465 to 1,938 s each on 16 vCPUs (AMD EPYC, Intel Xeon)."]}